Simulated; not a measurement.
{"formula": "Pt4GaBi5", "space_group": "C2/m", "property": "electric field gradients and quadrupole couplings", "method": {"name": "r²SCAN", "program": "dft", "known_error": "These runs use's own PAW data, which differ from the ground state's."}, "notes": ["Spin–orbit coupling is left out, which can move the gradients at and beside Pt and Bi. In our tests it moved some heavy elements' by next to nothing, and Bi's in Bi₂Se₃ by over half."], "caution": "Some of these results are doubtful; see the notes after them.", "structure": {"cell": {"a": 19.209, "b": 4.075, "c": 7.076, "beta": 117.52}, "sites": [["Pt", "4i", 0.1453, 0, 0.2768], ["Pt", "4i", 0.4703, 0, 0.7598], ["Ga", "2a", 0, 0, 0], ["Bi", "2c", 0, 0, 0.5], ["Bi", "4i", 0.3109, 0, 0.4159], ["Bi", "4i", 0.3665, 0, 1.0162]], "relaxed_in": "r²SCAN", "starting_structure": "a calculated one from the Alexandria database"}, "values": {"sites": {"Pt1": {"Vzz_1e21_V_per_m2": 6.08, "asymmetry": 0.81}, "Pt2": {"Vzz_1e21_V_per_m2": 5.75, "asymmetry": 0.69}, "Ga": {"Vzz_1e21_V_per_m2": 11.0, "asymmetry": 0.06, "isotope": "69Ga", "quadrupole_coupling_size_MHz": 45.5, "highest_NQR_line_MHz": 22.8}, "Bi1": {"Vzz_1e21_V_per_m2": -11.1, "asymmetry": 0.76, "Vzz_axis": "at 80° to its shortest bond (to Pt)", "isotope": "209Bi", "quadrupole_coupling_size_MHz": 113, "highest_NQR_line_MHz": 17.9}, "Bi2": {"Vzz_1e21_V_per_m2": 18.7, "asymmetry": 0.74, "Vzz_axis": "at 80° to its shortest bond (to Pt)", "isotope": "209Bi", "quadrupole_coupling_size_MHz": 190, "highest_NQR_line_MHz": 30.3}, "Bi3": {"Vzz_1e21_V_per_m2": 9.52, "asymmetry": 0.22, "Vzz_axis": "at 73° to its shortest bond (to Pt)", "isotope": "209Bi", "quadrupole_coupling_size_MHz": 97.2, "highest_NQR_line_MHz": 16.1}}}, "ground_state": {"method": "r²SCAN", "program": "dft", "energy_above_hull_meV_per_atom": 119, "magnetic_order": "none"}, "notes_on_the_results": {"notes": ["The gradients are for atoms at rest. Vzz is the tensor's principal value of largest size. A coupling is the size of eQVzz/h, for the isotope's tabulated quadrupole moment Q (Stone, IAEA, INDC(NDS)-0833, 2021, and for Bi arXiv:2503.19488). A site's number counts its element's sites in the structure's order.", "By Löwdin's projections in the DFT code, Bi1's p orbital along the axis of Vzz holds 1.05 electrons, and the two across it 0.97 each on average; Bi2's p orbital along the axis of Vzz holds 0.99 electrons, and the two across it 1.06 each on average; Bi3's p orbital along the axis of Vzz holds 1.00 electrons, and the two across it 1.02 each on average. These counts move charge from anions to cations, so they compare only between sites with like neighbours, and to about 0.03 electron. In our tests an imbalance of under 0.2 electron followed the gradient poorly.", "The gradient at Pt1 and Pt2 is what is left of large parts that cancel.", "At Pt1, Pt2 and Ga, a coarser mesh of k-points may change the gradient by up to a quarter, or by 0.04 × 10²¹ V/m² where it is small.", "We haven't compared a gradient at Pt1 and Pt2 with measurement, so the known error doesn't cover it.", "Where the asymmetry is near 1, Vzz's sign and axis say little."]}, "run_times": {"this_property": ["r²SCAN single point with electric field gradients (10 atoms, 1,600 k-points): 29 s on 16 vCPUs (Intel Xeon).", "r²SCAN single point with electric field gradients on a coarser k-mesh as a check (10 atoms, 864 k-points): 57 s on 16 vCPUs (Intel Xeon).", "r²SCAN single point (10 atoms, 405 k-points): 12 s on 16 vCPUs (AMD EPYC).", "Together these used 26 vCPU-minutes."]}}